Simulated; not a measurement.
{"property": "core-level binding energies and their shifts (XPS)", "surface": "aminated monoclinic HfO₂(001), with 3.8 bridging NH₂ and 3.8 bridging OH per nm²", "species": "WF6 (tungsten hexafluoride), after a reaction on the surface. It is split into F5H2NW (with NH2 from the slab, bonded to the surface's Hf and O) and F (bonded to the surface's Hf). Within the adsorbate 1 W–F bond opened. Within the slab 2 Hf–N bonds opened.", "structure_from": "r²SCAN+rVV10 in our DFT code relaxed it, after a search with a learned potential. That search was for the whole adsorbate and met this product on the way, so other products may lie lower, and the barrier to it wasn't calculated. In that functional it lies at -2.06 eV from the clean slab and the free adsorbate.", "series": ["Core levels of the products of the adsorption of compounds of W on aminated monoclinic HfO₂(001), with 3.8 bridging NH₂ and 3.8 bridging OH per nm², changing the ligands", "Core levels of the products of the adsorption of the compounds MF6 on aminated monoclinic HfO₂(001), with 3.8 bridging NH₂ and 3.8 bridging OH per nm², changing the central atom M", "Core levels of the products of the adsorption of WF6 on monoclinic HfO₂(001), changing how the surface is ended"], "slab": "The slab was cut from the bulk crystal, with 4 trilayers, of which the lowest is held. NH₃ was split on it, at places that were sought with the learned potential PET-MAD and ranked in r²SCAN+rVV10. Its back has the same ending, which is held too. Here its cell has 24 H, 8 N, 64 O, 32 Hf, W and 6 F in all, on 1.06 nm², which makes 0.95 of the added species per nm². The clean face is metastable, as a rearranged form of a slab of 128 atoms lies about 0.5 eV lower in r²SCAN+rVV10.", "definition": "A binding energy is the energy that takes one electron out of that atom's core shell, with the other electrons relaxed and the nuclei held, as in the main line of an X-ray photoelectron spectrum (XPS). It counts from the clean face's vacuum level, with the substrate's own lines held where they are on the clean face, as spectra are aligned in practice. A measured spectrum counts from the sample's Fermi level, and so lies several eV lower, so it's the distances between the lines here, the substrate's included, that compare with one. A shift is this line less the other, so that a positive one is a higher binding energy. Its initial-state part is the change in the depth of the shell's Kohn–Sham level without a hole, and its final-state part is the rest, which is negative where the hole is better screened. Satellites, multiplets and vibrations are left out.", "method": "Plane-wave PAW DFT in VASP 6.6.1, in r²SCAN, HSE06 and PBEsol, all on that one structure, with a cutoff of 450 eV, real-space projectors, Gaussian smearing of 0.05 eV, the Γ point, and the Coulomb kernel cut off across the vacuum. The PAW files are H, N_GW, O, Hf_sv_GW, W_sv_GW and F. Each energy is the difference of two self-consistent total energies, with and without the hole (ΔSCF). The hole is spherical and has no spin, and the rest of the core is frozen. The runs have no spin. The electron leaves the slab. Our own classical correction turns the thin slab, with a hole in every cell, into a thick solid with one hole. It treats the hole as a charge in a layered dielectric (after Komsa and Pasquarello, Phys. Rev. Lett. 110, 095505, 2013), whose permittivity is the slab's own answer to a field in r²SCAN. With a hole the bands' fillings are held, with few or no empty bands, so VASP's warnings of too few bands and of their order are expected. The energy is minimised until a step gains under 3 meV, or for at most 16 steps (twice, if those still gain over 30), in PBEsol from the ground state's orbitals, and then in each other functional from the last one's. That aims at the state which grows out of the ground state, though where the hole pulls an empty level down, electrons can drift into it. Charges are Bader's, from critic2, and count the hole's own. They're only a rough guide to a shift, since a hole makes its atom's basin swell, and the border between two atoms of one element moves easily. So a species' gain of Bader electrons overstates what the hole draws from the slab, most of all where its atom is bonded to the surface. A bond here is a distance within about 0.4 Å of the sum of two covalent radii.", "scale": "The calculation gives only differences, so each functional is made to match one measured line of each element, which no shift depends on: W 4f7/2 at 31.4 eV from the Fermi level in tungsten (as given by the X-Ray Data Booklet), with HSE06 made to match r²SCAN on a smaller cell of it; F 1s at 694.31 eV in HF gas (as given by Beach, 1985); Hf 4f7/2 at 14.2 eV from the Fermi level in hafnium (as given by the X-Ray Data Booklet), with HSE06 made to match r²SCAN on HfCl4 gas instead; O 1s at 539.9 eV in H2O gas (as given by Ozaki et al., 2016); N 1s at 405.52 eV in NH3 gas (as given by Jana and Herbert, 2023). ", "known_errors": "Our lab check was on OH, water and small molecules on oxides, half of them on TiO₂. r²SCAN missed 14 measured shifts between two lines of one element in one sample by 0.30 eV on average, or 11% of their mean size (HSE06 by 0.31 eV and PBEsol by 0.29 eV), and by 1.1 at most, and had the right sign in 14 of the 14 of 0.2 eV or more. It missed 4 distances between lines of unlike elements by 0.34 eV on average, or 0.16% (HSE06 by 0.26 eV and PBEsol by 0.53 eV), and by 0.5 at most. That met our own marks. It had no case like this one, with such a species on this sort of substrate, so these values' errors may be larger. A transition metal's own line in a compound is less sure: r²SCAN missed 6 measured shifts of Ti, Cr, Fe and Co between gases by 0.45 eV on average, or 18% (HSE06 by 0.30 eV). The scale of W and Hf is set in a metallic crystal, and carries over to other materials less well. On such scales r²SCAN's binding energies of gases were off from measurements by -0.1 to +0.1 eV for Sn, -1.2 to -0.3 eV for Ti, -1.1 to -0.3 eV for Cr, +0.3 to +0.4 eV for Fe and +0.2 to +0.9 eV for Co (at most 0.3%), and no other element was tested. A distance between such a line and another element's has that error too, and shifts between like compounds should be surer. On the molecules by which we chose the PAW files, r²SCAN's shifts differed on average from those of all-electron PySCF, whose whole core relaxes, by 0.07 eV for W (1%; 4 molecules; 0.03 eV in the final-state part alone), 0.03 eV for F (3%; 8 molecules; 0.01 eV in the final-state part alone), 0.04 eV for Hf (2%; 3 molecules; 0.25 eV in the final-state part alone), 0.03 eV for O (2%; 8 molecules; 0.05 eV in the final-state part alone) and 0.04 eV for N (1%; 8 molecules; 0.02 eV in the final-state part alone). In tests on a few insulators and semiconductors, a line moved by 0.03 eV on average and 0.16 at most with the holes twice as far apart, at the same coverage (21 holes, in PBEsol); by 0.03 eV on average and 0.10 at most with a thicker slab (9 holes, in PBEsol); by 0.01 eV on average and 0.08 at most with a finer k-mesh (15 holes, in PBEsol); by 0.03 eV on average and 0.13 at most with a cutoff of 600 eV and exact projectors (9 holes, in r²SCAN). Between our thin slabs of one compound, the distance of the substrate's own lines from each other varies by up to about 0.4 eV (0.7 in SrTiO₃). No shift of a surface species from a free molecule was checked against measurements, and such a one also has the error of the face's vacuum level. The lines are for this coverage, and include the field of the species in the other cells. In three PBEsol tests outside metals, a quarter of the coverage moved a line by 0.14 to 0.37 eV, or 14 to 27% of the species' change to the vacuum level. A line also depends on its structure: bonds 0.02 Å shorter moved one molecule's Hf 4f by 0.22 eV.", "not_calculated": "The lines of 1 further sort of atom in or beside the species.", "substrate": {"about": "Its own lines are of a hole on one atom near the clean slab's middle, which is only 5 Å under its outermost atoms, moved by their initial-state shifts to the mean of that element's atoms there.", "binding_energy_eV": {"Hf 4f7/2": {"r²SCAN": 20.8, "HSE06": 20.77, "PBEsol": 20.41}, "O 1s": {"r²SCAN": 534.71, "HSE06": 534.7, "PBEsol": 534.81}}, "standard_deviation_of_those_atoms'_levels_in_r²SCAN_eV": {"Hf": 0.02, "O": 0.16}, "electronic_permittivity_in_the_slab's_middle_in_r²SCAN": 4.3, "change_of_the_vacuum_level_from_the_clean_face's_in_r²SCAN_eV": 0.42}, "lines": [{"line": "W 4f7/2", "atom": "W1", "which_is": "W in F5W, bonded to 5 F, and to N and O of the surface", "atoms_like_it_with_itself": 1, "bond_lengths_ang": {"F": [1.85, 1.87, 1.93, 1.93, 2.1], "surface N": [1.94], "surface O": [1.99]}, "height_over_the_clean_face's_outermost_heavy_atom_ang": 1.7, "doubt": "Its energy was slow to settle, probably as electrons drifted into a level that the hole pulls down. So every functional's value may include some or all of that transfer, and a measured line may be split, or lie higher. The functionals differ by over 1 eV, which is far more than usual.", "binding_energy_eV": {"r²SCAN": 41.35, "HSE06": 41.83, "PBEsol": 40.8}, "shifts": [{"from": "free WF6's W bonded to 6 F", "eV": {"r²SCAN": -4.53, "HSE06": -4.61, "PBEsol": -4.38}, "initial-state_part_in_r²SCAN_eV": -2.44, "final-state_part_in_r²SCAN_eV": -2.09}], "in_r²SCAN": {"bader_charge_without_and_with_the_hole_e": [3.22, 3.0], "species'_gain_of_bader_electrons_with_the_hole": 0.75, "correction_for_the_hole's_images_already_included_eV": 3.46}}, {"line": "F 1s", "atom": "F2", "which_is": "F, bonded to 2 Hf of the surface", "atoms_like_it_with_itself": 1, "bond_lengths_ang": {"surface Hf": [2.08, 2.13]}, "height_over_the_clean_face's_outermost_heavy_atom_ang": -0.3, "binding_energy_eV": {"r²SCAN": 689.27, "HSE06": 689.2, "PBEsol": 689.24}, "shifts": [{"from": "free WF6's F bonded to W", "eV": {"r²SCAN": -4.12, "HSE06": -4.26, "PBEsol": -4.1}, "initial-state_part_in_r²SCAN_eV": -2.9, "final-state_part_in_r²SCAN_eV": -1.22}], "in_r²SCAN": {"bader_charge_without_and_with_the_hole_e": [-0.75, -0.02], "species'_gain_of_bader_electrons_with_the_hole": 0.3, "correction_for_the_hole's_images_already_included_eV": 3.17}}, {"line": "F 1s", "atom": "F3", "which_is": "F in F5W, bonded to W, and to Hf of the surface", "atoms_like_it_with_itself": 1, "bond_lengths_ang": {"W": [2.1], "surface Hf": [2.18]}, "height_over_the_clean_face's_outermost_heavy_atom_ang": 0.9, "binding_energy_eV": {"r²SCAN": 689.3, "HSE06": 689.26, "PBEsol": 689.26}, "shifts": [{"from": "free WF6's F bonded to W", "eV": {"r²SCAN": -4.1, "HSE06": -4.19, "PBEsol": -4.08}, "initial-state_part_in_r²SCAN_eV": -2.73, "final-state_part_in_r²SCAN_eV": -1.37}], "in_r²SCAN": {"bader_charge_without_and_with_the_hole_e": [-0.71, -0.02], "species'_gain_of_bader_electrons_with_the_hole": 0.32, "correction_for_the_hole's_images_already_included_eV": 3.39}}, {"line": "F 1s", "atom": "F4", "which_is": "F in F5W, bonded to W", "atoms_like_it_with_itself": 4, "bond_lengths_ang": {"W": [1.93]}, "hydrogen_bonds": ["accepted from O, 1.78 Å from the H", "accepted from N, 1.98 Å from the H"], "height_over_the_clean_face's_outermost_heavy_atom_ang": 1.6, "binding_energy_eV": {"r²SCAN": 689.77, "HSE06": 689.76, "PBEsol": 689.74}, "shifts": [{"from": "free WF6's F bonded to W", "eV": {"r²SCAN": -3.63, "HSE06": -3.69, "PBEsol": -3.6}, "initial-state_part_in_r²SCAN_eV": -2.35, "final-state_part_in_r²SCAN_eV": -1.28}], "in_r²SCAN": {"bader_charge_without_and_with_the_hole_e": [-0.69, 0.0], "species'_gain_of_bader_electrons_with_the_hole": 0.29, "range_of_the_like_atoms'_initial-state_shifts_from_this_one_eV": [-0.06, 0.23], "correction_for_the_hole's_images_already_included_eV": 3.5}}, {"line": "Hf 4f7/2", "atom": "Hf5", "which_is": "surface Hf bonded to 6 O, and to F of the species", "atoms_like_it_with_itself": 1, "bond_lengths_ang": {"O": [2.01, 2.1, 2.13, 2.14, 2.22, 2.23], "species F": [2.13]}, "height_over_the_clean_face's_outermost_heavy_atom_ang": -1.6, "binding_energy_eV": {"r²SCAN": 21.24, "HSE06": 21.24, "PBEsol": 20.82}, "shifts": [{"from": "the substrate's own line", "eV": {"r²SCAN": 0.44, "HSE06": 0.47, "PBEsol": 0.4}, "initial-state_part_in_r²SCAN_eV": 0.29, "final-state_part_in_r²SCAN_eV": 0.15}], "in_r²SCAN": {"bader_charge_without_and_with_the_hole_e": [2.69, 2.85], "correction_for_the_hole's_images_already_included_eV": 3.08}}, {"line": "O 1s", "atom": "O6", "which_is": "surface O bonded to 2 Hf, and to W of the species", "atoms_like_it_with_itself": 1, "bond_lengths_ang": {"Hf": [2.1, 2.13], "species W": [1.99]}, "height_over_the_clean_face's_outermost_heavy_atom_ang": -0.2, "binding_energy_eV": {"r²SCAN": 535.16, "HSE06": 535.2, "PBEsol": 535.24}, "shifts": [{"from": "the substrate's own line", "eV": {"r²SCAN": 0.45, "HSE06": 0.5, "PBEsol": 0.43}, "initial-state_part_in_r²SCAN_eV": 0.33, "final-state_part_in_r²SCAN_eV": 0.12}], "in_r²SCAN": {"bader_charge_without_and_with_the_hole_e": [-1.2, -0.76], "correction_for_the_hole's_images_already_included_eV": 3.3}}, {"line": "N 1s", "atom": "N7", "which_is": "surface N bonded to 2 H, and to W of the species", "atoms_like_it_with_itself": 1, "bond_lengths_ang": {"H": [1.01, 1.01], "species W": [1.94]}, "height_over_the_clean_face's_outermost_heavy_atom_ang": 3.4, "doubt": "Its energy was slow to settle, probably as electrons drifted into a level that the hole pulls down. So every functional's value may include some or all of that transfer, and a measured line may be split, or lie higher. ", "binding_energy_eV": {"r²SCAN": 403.05, "HSE06": 403.18, "PBEsol": 403.04}, "in_r²SCAN": {"bader_charge_without_and_with_the_hole_e": [-1.19, -1.25], "correction_for_the_hole's_images_already_included_eV": 3.68}}, {"line": "Hf 4f7/2", "atom": "Hf8", "which_is": "surface Hf bonded to 5 O, and to F of the species", "atoms_like_it_with_itself": 1, "bond_lengths_ang": {"O": [1.95, 2.04, 2.06, 2.13, 2.18], "species F": [2.08]}, "height_over_the_clean_face's_outermost_heavy_atom_ang": -1.4, "binding_energy_eV": {"r²SCAN": 20.81, "HSE06": 20.8, "PBEsol": 20.44}, "shifts": [{"from": "the substrate's own line", "eV": {"r²SCAN": 0.01, "HSE06": 0.03, "PBEsol": 0.03}, "initial-state_part_in_r²SCAN_eV": -0.23, "final-state_part_in_r²SCAN_eV": 0.24}], "in_r²SCAN": {"bader_charge_without_and_with_the_hole_e": [2.61, 2.77], "correction_for_the_hole's_images_already_included_eV": 3.07}}], "agreement_of_the_functionals": {"shifts_whose_sign_they_agree_on": 6, "shifts_whose_sign_they_disagree_on": 0, "other_shifts_within_0.1_eV_of_zero_in_one_or_more": 1, "their_mean_span": "0.11 eV, or 4% of the shifts' mean size"}, "clean_face's_top_atoms'_binding_energies_in_r²SCAN_eV": ["N bonded to 2 H and 2 Hf, 0.0 Å deep: 402.16", "Hf bonded to 5 O and N, 1.3 Å deep: 20.60", "O bonded to H and 2 Hf, 0.9 Å deep: 535.74", "Hf bonded to 6 O and N, 1.6 Å deep: 20.81", "O bonded to 2 Hf, 0.4 Å deep: 534.07", "O bonded to 3 Hf, 1.8 Å deep: 534.58", "O bonded to 4 Hf, 2.9 Å deep: 535.05"], "structure": {"about": "In Å, with z along the outward normal. The atoms with lines are numbered, and the rest of the species and the slab's nearest atoms follow.", "cell_ang": [[10.179, 0.0, 0.0], [0.0, 10.368, 0.0], [0.0, 0.0, 26.0]], "atoms": ["W1 0.00 0.00 0.00", "F2 0.45 2.28 -2.04", "F3 1.73 -0.84 -0.85", "F4 -1.12 -1.57 -0.11", "Hf5 -0.91 1.29 -3.35", "O6 -0.19 -0.16 -1.97", "N7 -0.90 0.55 1.62", "Hf8 1.27 3.86 -3.12", "F 1.23 1.37 0.12", "F 0.86 -0.99 1.33", "F -1.45 1.16 -0.53", "H -0.61 0.21 2.53", "H -1.70 1.17 1.63", "H -1.62 8.35 -1.76", "O -0.17 4.80 -2.19", "H 0.10 -2.93 -0.88", "O -2.63 0.27 -3.55", "O 2.47 5.45 -3.56", "O 0.66 2.42 -4.45", "Hf 1.27 -1.31 -2.93", "O -1.98 2.95 -2.64", "O 3.08 2.91 -2.56", "O -1.64 1.94 -5.26", "O 0.23 4.93 -4.71", "O 0.17 -0.26 -4.55", "H -1.33 3.63 -2.29", "H 3.72 -1.59 -2.30", "H 3.71 3.62 -2.26", "H -3.93 1.60 -1.40", "N 0.48 -3.04 -1.81", "O 3.13 -2.28 -2.70", "O -1.99 8.01 -2.60", "H 1.25 -3.69 -1.69", "O 2.46 0.27 -3.55", "Hf -0.81 6.37 -3.34"]}, "run_times": ["the ground state of a slab in VASP, in PBEsol and then r²SCAN and then HSE06, with its answer to a field (135 atoms): 3,287 s on 16 vCPUs (AMD EPYC).", "a core hole of a slab in VASP, in PBEsol and then r²SCAN and then HSE06, 8 runs (135 atoms): 1,992 to 2,490 s each on 16 vCPUs (AMD EPYC, Intel Xeon)."]}